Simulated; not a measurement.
{"formula": "Fe4Ni5Rh2", "space_group": "P-1", "property": "band gap", "method": {"name": "HSE06, without phonons or spin–orbit coupling", "program": "dft", "known_error": "In our tests HSE06 closed several narrow gaps, of up to 0.3 eV, and an optical one of 0.75 eV. A zero can also be false where the real crystal has a lower symmetry."}, "notes": ["The remaining notes are on the crystal's structure and ground state.", "r²SCAN puts the magnetic metals Cr, Fe and Co too low in energy beside many of their compounds, so one that has been made can seem unstable, most of all where that element is among its competing phases.", "r²SCAN can give a metal moments that are too large, or that the real one lacks, and can choose the wrong order."], "caution": "The crystal's structure or ground state is in some doubt; see the notes after the results.", "values": {"band_gap_eV": 0.0}, "structure": {"cell": {"a": 4.397, "b": 4.434, "c": 6.781, "alpha": 84.44, "beta": 89.84, "gamma": 80.76}, "sites": [["Fe", "2i", 0.1871, 0.9079, 0.3726], ["Fe", "2i", 0.4475, 0.271, 0.9031], ["Ni", "1a", 0, 0, 0], ["Ni", "2i", 0.28, 0.3605, 0.5465], ["Ni", "2i", 0.3608, 0.8256, 0.7267], ["Rh", "2i", 0.0973, 0.4507, 0.187]], "relaxed_in": "r²SCAN", "starting_structure": "a calculated one from the Alexandria database"}, "ground_state": {"method": "r²SCAN", "program": "dft", "energy_above_hull_meV_per_atom": 94, "band_gap_eV": 0.0, "magnetic_order": "ferromagnetic"}, "notes_on_the_results": {"notes": ["Neither spin has a gap at the Fermi level in HSE06.", "The remaining notes are on the crystal's structure and ground state.", "The ground state leaves out spin–orbit coupling, which is strong on Rh, and can change or remove the moments, and with them the order and any gap."]}, "run_times": {"this_property": ["HSE06 single point with band energies (11 atoms, 120 k-points, bands at 16 k-points, spin-polarised): 2.4 min on 16 vCPUs (AMD EPYC).", "HSE06 single point (11 atoms, 120 k-points, spin-polarised): 98 s on 16 vCPUs (AMD EPYC).", "Together these used 64 vCPU-minutes."]}}